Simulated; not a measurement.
{"formula": "Ca3(BO3)As", "space_group": "P6_3/mmc", "property": "dielectric response", "method": {"name": "r²SCAN perturbation theory, at 0 K", "program": "dft", "known_error": "In our tests against measurements, in r²SCAN, electronic permittivities of main-group and closed-shell compounds were typically 4% too high (65 crystals), and static ones under 20 were 4% off (85, mostly measured at room temperature)."}, "notes": ["The indices and the reflectance, at normal incidence, hold well below the gap and above the vibrations, and the polarisability is by Clausius and Mossotti's relation. A single permittivity is a mean over directions, and the single index and the reflectance follow from the mean electronic permittivity. The principal indices are listed lowest first, and the birefringence is their spread.", "Tensors have x along a and y in the plane of a and b, and a Born tensor is that of the atom at its site's listed position, with a row for each direction of the field. An element's sites are numbered in the structure's order.", "The listed frequencies are harmonic, at Γ and transverse, with each degenerate set given once. Stability away from Γ wasn't calculated.", "The remaining notes are on the crystal's structure and ground state.", "The gap in r²SCAN is typically 20 to 30% too narrow, by our tests."], "values": {"static_permittivity": 12.9, "electronic_permittivity": 4.75, "ionic_permittivity": 8.13, "refractive_index": 2.18, "principal_refractive_indices": [2.094, 2.219, 2.219], "birefringence": 0.125, "reflectance_below_the_gap": 0.137, "electronic_polarisability_Å3_per_formula_unit": 17.9, "static_permittivity_tensor": [[14.4, 0, 0], [0, 14.4, 0], [0, 0, 9.77]], "electronic_permittivity_tensor": [[4.92, 0, 0], [0, 4.92, 0], [0, 0, 4.39]], "born_charges_e": [{"site": "Ca1", "mean": 2.34, "tensor": [[2.16, 0, 0], [0, 2.16, 0], [0, 0, 2.71]]}, {"site": "Ca2", "mean": 2.31, "tensor": [[2.33, 0, 0], [0, 2.33, 0], [0, 0, 2.27]]}, {"site": "B", "mean": 2.29, "tensor": [[3.07, 0, 0], [0, 3.07, 0], [0, 0, 0.73]]}, {"site": "As", "mean": -2.59, "tensor": [[-2.7, 0, 0], [0, -2.7, 0], [0, 0, -2.36]]}, {"site": "O", "mean": -2.22, "tensor": [[-2.1, 0, 0], [0, -2.69, 0], [0, 0, -1.88]]}], "infrared_active_frequencies_cm-1": [118, 166, 201, 214, 239, 293, 602, 722, 1298], "permittivity_that_each_adds": [2.77, 0.44, 0.57, 0.42, 2.74, 0.85, 0.03, 0.09, 0.22], "other_optical_frequencies_cm-1": [82, 90, 110, 110, 126, 159, 165, 178, 203, 219, 245, 247, 249, 273, 282, 377, 603, 748, 994, 994, 1299], "highest_polar_longitudinal_frequency_cm-1": 1342}, "structure": {"cell": {"a": 5.072, "c": 12.116}, "sites": [["Ca", "2b", 0, 0, 0.25], ["Ca", "4f", "1/3", "2/3", 0.6057], ["B", "2c", "1/3", "2/3", 0.25], ["As", "2a", 0, 0, 0], ["O", "6h", 0.4891, 0.9782, 0.25]], "relaxed_in": "r²SCAN", "starting_structure": "a calculated one, made by putting other elements into a structure from the Materials Project or the Crystallography Open Database and relaxing it with the learned potential PET-OMat"}, "ground_state": {"method": "r²SCAN", "program": "dft", "energy_above_hull_meV_per_atom": 0, "magnetic_order": "none"}, "notes_on_the_results": {"notes": ["Of the 8.13 that the ions add to the mean permittivity, 2.77 comes from the vibration at 118 cm⁻¹ (kinetic energy 70% As and 21% Ca), 2.74 from that at 239 cm⁻¹ (49% O and 44% Ca) and 0.85 from that at 293 cm⁻¹ (52% O, 28% Ca and 18% B). The polar vibrations' mean frequency, weighted by what each adds and taken over inverse squares, is 165 cm⁻¹.", "The lowest optical vibration's kinetic energy is 66% Ca and 28% O, and the highest one's 75% B and 25% O.", "The structure's symmetry forbids piezoelectricity."]}, "run_times": {"this_property": ["r²SCAN DFPT Γ-point phonons, permittivity and Born charges with their ground state (16 atoms, 81 k-points, further k-points of its own for the field's response): 52 s on 16 vCPUs (Intel Xeon)."]}}